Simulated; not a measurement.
{"material": "amorphous Ti₁O₁.₇₁N₀.₁₉ on InGaAs₂", "family": "amorphous insulators on silicon, germanium and other cubic channels", "design": {"channel": "InGaAs2", "host": "Ti", "guest": null, "share": 0.5, "nitrogen": 0.1}, "what": "band alignment of amorphous Ti₁O₁.₇₁N₀.₁₉ and InGaAs₂(001), as the mean of 10 stacks", "method": "A stack is periodic, with two abrupt interfaces on InGaAs₂(001), and has no native oxide, interlayer or hydrogen. No fixed charge is added. Both of the channel's faces end in Ga and In. The insulator has just enough extra anions to take the electrons of the faces' cut bonds. The channel is an unstrained, ordered cell of eight atoms, and not a random alloy. The insulator was melted and quenched between the faces by the learned potential PET-MAD, with every mass set to 25 u, under restraints that keep the channel whole, its back bonds free of anions, the anions apart and the film unpolarised. Then r²SCAN relaxed it for up to about eight steps at one k-point, with the channel's inner planes held, and lined up the two sides by the potentials at their atoms. The insulator's edges are medians over 6 cells of the glass alone, which PET-MAD quenched and r²SCAN relaxed. They are from PBE0 with 1/ε∞ of exact exchange, in one snapshot of PET-MAD's zero-point and 300 K vibrations. The channel's edges are HSE06's at r²SCAN's lattice, with the valence edge raised as spin–orbit coupling raises r²SCAN's. The code is our DFT code, but for the channel's lattice and spin–orbit shift and the glass's ε∞, which are VASP's. VASP is version 6.6.1, in our patched build r9 for the channel, and our patched build r10 for the permittivity. Stacks and cells of the glass are tested by their structures, with limits of our own, and those that fail are left out of the means. A stack fails if no chain of bonds leads through its insulator, if it holds a molecule of N₂, or if it partly crystallised. A cell of the glass fails for either of the last two reasons, and also counts as partly crystallised if neighbouring cations' bond-order vectors q₆ overlap by over 0.5 on average. One with a bond between two anions is also run in r²SCAN on 2×2×2 k-points, and fails unless it has a gap of at least 0.5 eV there. Any that fail several tests are counted under only one. The method's own check against measurements was made without these tests. In 4 of the 6 cells of the glass that count, the conduction edge passes over a different number of empty levels in the snapshot than at rest, so its shift with the vibrations is partly a change of level. PET-MAD gives forces in two ways, as the gradient of its energy and by a quicker direct prediction, which needn't agree with it. The glass alone was quenched with the gradient. The stacks, and the glasses in the method's own check against measurements, were quenched with the direct forces. On average, the middles of the stacks' films are 92% as dense as the glass. The optical permittivity is from r²SCAN in VASP.", "check_against_measurements": {"summary": "This method failed its check, against internal photoemission from one group on 12 channels and photoemission from seven groups on silicon. Between channels, a change in the insulator's conduction edge over the channel's valence edge was 0.68 eV off (root mean square), where 0.5 was allowed and predicting no change gives 0.70. A change of insulator was 0.69 eV off for electrons, against 0.64, and 0.87 for holes, against 0.92. Without silica, both were about twice as far off as predicting no change. Against internal photoemission, the conduction edges of insulators other than silica lay 0.5 eV too low on silicon, on average, and 0.5 eV too high on germanium. Barriers for holes were 0.7 eV too high on average, and Al₂O₃'s and HfO₂'s on silicon 0.9 to 2.3 eV too high. Nine of the alloy channels weren't compared, SiGe among them. The channel's gap, which the barrier for electrons subtracts, is unchecked, as are the density, the permittivity and the bonds.", "properties": {}}, "caveats": ["The potential feels no long-range field, and it sets where the ions near the interface end up, and so the interface's dipole. Melting eight pairs again in r²SCAN moved their mean barriers by up to 0.7 eV, and the standard errors leave that out.", "A stack has a gap if r²SCAN gives it over 0.3 eV at its one k-point. The others are averaged in, and the mean is unsound if they are the majority.", "By our own rule, a cell is partly crystallised if its cations' strongest Bragg peak is over half a perfect crystal's. Glassy ones have 0.15 to 0.4 of it, and some lie between.", "The hybrid's gaps of these glasses can miss those of real films by about 2 eV either way. Silica's is 9.9 eV against a measured 8.9 (Afanas'ev and Stesmans, 2000)."], "percent_of_stacks_with_a_gap": 100.0, "channel_gap_ev": 0.52, "values": {"electron_barrier_ev": 1.414, "hole_barrier_ev": 2.211, "insulator_gap_ev": 4.145, "density_g_cm3": 3.338, "optical_permittivity": 4.99}, "standard_errors_of_sampling": {"electron_barrier_ev": 0.093, "hole_barrier_ev": 0.12, "insulator_gap_ev": 0.083, "density_g_cm3": 0.057, "optical_permittivity": 0.105}, "standard_deviation_between_stacks_ev": 0.272, "with_the_glass_edges_from": {"r2scan": {"electron_barrier_ev": 0.767, "hole_barrier_ev": 1.611}, "hse06": {"electron_barrier_ev": 1.268, "hole_barrier_ev": 2.118}, "dielectric_dependent_pbe0_at_rest": {"electron_barrier_ev": 1.463, "hole_barrier_ev": 2.245}}, "tests_of_the_structures": {"stacks": {"calculated": 10, "passed": 10}, "cells_of_the_glass": {"calculated": 6, "passed": 6}}, "definitions": "The barrier for holes is the channel's valence edge less the insulator's, and that for electrons is the insulator's conduction edge less the channel's. By our own rule, the glass's valence edge passes over one filled level for every 20 anions, which in oxides usually puts it 0.2 to 0.7 eV under the highest, and with nitrogen can put it further. Its conduction edge passes over up to as many empty levels that are spread over fewer than ten atoms.", "run_times": ["r²SCAN and HSE06 on the channel's crystal in our DFT code (8 atoms): 279 s on 16 vCPUs (AMD EPYC).", "melt and quench of the insulator on the channel with PET-MAD, 10 runs (245 atoms): 567 to 1,699 s each on 16 vCPUs (AMD EPYC, Intel Xeon).", "r²SCAN relaxation of the stack in our DFT code, 10 runs (245 atoms): 307 to 606 s each on 16 vCPUs (AMD EPYC, Intel Xeon).", "melt, quench and vibrations of the glass with PET-MAD, on its energy's gradient, 6 runs (105 atoms): 2,239 to 2,509 s each on 4 vCPUs (AMD EPYC).", "r²SCAN relaxation of the glass in our DFT code, 6 runs (105 atoms): 143 to 423 s each on 16 vCPUs (AMD EPYC).", "levels of the glass in our DFT code, once with HSE06 and twice with dielectric-dependent PBE0, 6 runs (105 atoms): 266 to 446 s each on 16 vCPUs (AMD EPYC, Intel Xeon)."]}